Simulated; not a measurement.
{"formula": "SrNi3", "space_group": "R-3m", "property": "orbital make-up of the electronic states", "method": {"name": "r²SCAN, with Löwdin's projections of the states", "program": "our DFT code", "known_error": "In our tests on 61 crystals, our DFT code and VASP agreed within 0.05 eV on a centre and 1 point on a share nine times in ten, but another choice of orbitals often changes a share by 10 to 60% of itself, and typically moves a centre by 0.1 eV, or by 0.3 for an early metal's d and 0.7 for a metal's p."}, "notes": ["Our DFT code projects the states on free atoms' orbitals, made orthogonal by Löwdin's method, and our own script averages over energy, so counts and shares are approximate.", "A shell's centre is the mean energy of the middle 80% of its filled states, over all its element's atoms, and its marks are the means around their 10% and 90% points. Its count includes its share of the bonds, so a formally empty shell has one too.", "Energies are from the Fermi level, and states are counted down to −12 eV. A shell may have gaps between its marks, so its centre is a mean and needn't be a level. Weight in a distant band can pull a mark far out, and the centre too.", "Densities of states are of both spins, and are converged to about 5%, except beside narrow peaks and in dips. Those at the Fermi level are averaged over about 0.1 eV, so beside a steep edge they take in its tail.", "The rest of the states lies in shells that aren't named, such as most elements' outer s, or in no orbital, as between the atoms. Most metals' empty p shells aren't projected on, so their neighbours' counts and shares take in part of that weight.", "The empty d shell of Sr is projected on for the shares, and not for the counts.", "The d shell of Sr is wide enough to take in part of the neighbours' states, so its weight at the Fermi level can be too high."], "caution": "The crystal's structure or ground state is in some doubt; see the notes after the results.", "values": {"filled_shells": {"Ni 3d": {"electrons_per_atom": 8.9, "centre_eV": -1.72, "lower_mark_eV": -3.3, "upper_mark_eV": -0.4}}, "states_at_the_fermi_level_per_eV_per_atom": 0.91, "mean_states_per_eV_per_atom_in_ranges_from_the_fermi_level": {"−1.5 to 0 eV": 2.19, "−0.3 to 0 eV": 1.86, "0 to 0.3 eV": 0.66, "0 to 1.5 eV": 0.55}, "shares_at_the_fermi_level_percent": {"Ni 3d": 87, "Sr 4d": 4, "the rest": 9}, "states_at_the_fermi_level_per_eV_per_atom_of_its_element": {"Sr 4d": 0.14, "Ni 3d": 1.06}}, "structure": {"cell": {"a": 4.038, "c": 15.322}, "sites": [["Sr", "3a", 0, 0, 0], ["Ni", "3b", 0, 0, 0.5], ["Ni", "6c", 0, 0, 0.1847]], "relaxed_in": "r²SCAN", "starting_structure": "a calculated one from the Alexandria database"}, "ground_state": {"method": "r²SCAN", "program": "our DFT code", "energy_above_hull_meV_per_atom": 27, "magnetic_order": "ferromagnetic", "kind_of_order_is_decided_in_this_method": false}, "notes_on_the_results": {"notes": ["Within 1.5 eV of the Fermi level the density of states, per eV and atom and averaged over about 0.1 eV, is highest (2.91) at −1.45 eV. It stays above half of that from −2.88 to −0.53 eV, which reaches beyond those 1.5 eV. Within 1.5 eV of the Fermi level it is lowest (0.43) at +0.85 eV.", "The remaining notes are on the crystal's structure and ground state.", "The magnetic order is undecided, since the lowest states are too close to rank with confidence. DFT often gives a metal weak moments that the real one lacks, so this one's may not be real."]}, "run_times": {"this_property": ["Our DFT code, r²SCAN single point with density of states, 2 runs (4 atoms, 10×10×10 k-mesh, 19×19×19 k-mesh for the density of states, spin-polarised): 31 to 33 s each on 16 vCPUs (AMD EPYC).", "Of these, the runs added for the analysis of the shells (methods run: r²SCAN) used 8.8 vCPU-minutes.", "Of these, the runs added for the analysis of the Fermi level (methods run: r²SCAN) used 8.3 vCPU-minutes.", "A calculation may also rest on runs that weren't added for it."]}}